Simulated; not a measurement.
{"material": "amorphous SiO₂/largely crystalline HfO₂ with an oxide layer of 50% Ce and 50% Li", "family": "dipole layers between amorphous silica and largely crystalline hafnia", "design": {"dopant": "Li", "codopant": "Ce", "share": 50}, "added_cations_1e14_per_cm2": {"Ce": 3.63, "Li": 3.63}, "method": "Learned potentials made this structure. NEP89 quenched the two films, and PET-MAD relaxed them, and then, with every mass set to 25 u, melted the middle of the stack at 5000 K, held it at 3200 K for 4.5 ps, cooled it to 1400 K in 9 ps and then to 100 K, and relaxed it. r²SCAN at 500 eV (PAW, Γ point, dipole correction) then relaxed it for up to 12 steps, towards 0.12 eV/Å. Atoms tagged 0 stayed where the potentials put them, and those tagged 2 moved as one body. The undoped stacks' and crystalline oxides' values were calculated beforehand in the DFT code, with the same PAW files. A threshold shift is the vacuum step of a blank, which is the same stack with a layer of HfO₂, less this stack's.", "check_against_measurements": "This method missed its check: for six elements, differences between mean shifts were 0.32 V off, where 0.25 was allowed and predicting no change gives 0.44. That supports a large change's direction, and not its size. The other quantities are unchecked. No measured shift was compared for Ce. No measured shift was compared for Li.", "limits": "There is no silicon channel, gate metal or fixed charge, and the layer was put at the interface by hand. The potentials have no explicit long-range electrostatics. PET-MAD's energies favour large dipoles more than r²SCAN's do, so it probably exaggerates differences between layers. The slab's free faces can set its gap. The melt's height is fixed by an assumed volume for each oxide, which the added thickness mostly repeats.", "note": "This is one small glass. Its step scatters from glass to glass by 0.6 to 1.2 V, depending on the layer, so only the mean of many is a prediction. A state's shares are as the DFT code divides it among the atoms, and another division would give other shares.", "zero_of_the_shifts": "The blank only adds HfO₂ to HfO₂, which should shift nothing, yet its vacuum step lies 0.26 ± 0.05 V from that of the stack with no layer, for an unknown cause. So the zero of these shifts is unsure by about that much, and those from the blank were mostly more negative than the measured ones.", "threshold_shift_of_all_cells_V": {"mean": -0.729, "standard_error": 0.064, "cells": 121, "mean_from_the_stack_with_no_layer": -0.467}, "left_out_of_the_mean_because": "the gap was under 0.2 eV", "r2SCAN": {"vacuum_step_hafnia_less_silica_eV": -0.365, "slab_gap_eV": 0.151, "highest_filled_state_shares": {"O": 0.96, "Si": 0.0, "Hf": 0.04, "Ce": 0.0, "Li": 0.0}, "lowest_empty_state_shares": {"O": 0.04, "Si": 0.0, "Hf": 0.0, "Ce": 0.95, "Li": 0.0}, "threshold_shift_V": -0.986, "largest_force_left_eV_per_angstrom": 0.1, "dopants": {"Ce": {"effective_coordination_number": 4.61, "oxygen_bond_angstrom": 2.225, "share_of_its_oxygens_on_Si": 0.44, "share_of_its_oxygens_on_Hf": 0.72}, "Li": {"effective_coordination_number": 2.65, "oxygen_bond_angstrom": 1.994, "share_of_its_oxygens_on_Si": 0.55, "share_of_its_oxygens_on_Hf": 0.64}}, "Si_O_Si_bridges": 41, "oxygens_on_one_Si": 14, "O_O_bonds": 0}, "structure_from_the_learned_potentials": {"cell_angstrom": [10.5, 10.5, 28.0], "elements": "O O O O Si O O Si O Si O Si O O O O O Si Si O O Si Si Si O Si O O O Si O O O Si Si O O O Si O Si O O Si O Si O O Si O O O O O Si O O O O O O Si O Si Si O O O Si O O Si O O Hf O O O O O Hf O Hf Hf O O O Hf Hf O Hf Hf O O Hf Hf O O O O O O O O O Hf O O Hf Hf O O O O O O O Hf O O O Hf Hf Hf O Hf Hf O O O Hf O O O Hf O O O Hf O Hf O Hf O O Ce O Li Li O Ce O O O Li O O Ce Li O O Ce", "tags": "111010101100111010101010011111110101000001110000000000011001110011110001112212122212112122222111111122121221212212112121112111222212211221112122111111111111111111", "positions_angstrom": [[4.234, 4.966, 11.706], [2.191, 2.756, 12.237], [9.511, 4.181, 10.843], [5.884, 2.443, 5.334], [5.794, 2.249, 10.683], [0.564, 1.267, 5.249], [9.73, 1.731, 11.791], [8.22, 1.629, 8.134], [8.76, 5.915, 9.092], [4.573, 5.027, 10.133], [4.979, 0.571, 7.1], [3.121, 4.092, 7.517], [0.522, 0.382, 15.024], [0.474, 9.652, 9.365], [2.595, 0.199, 12.099], [8.508, 2.124, 5.095], [2.508, 8.943, 14.086], [9.2, 8.319, 5.712], [1.391, 8.493, 8.848], [8.0, 7.351, 5.106], [5.725, 1.068, 9.596], [5.835, 0.018, 8.353], [2.596, 9.07, 12.422], [1.862, 1.843, 8.612], [3.276, 1.653, 5.466], [4.338, 7.823, 8.885], [8.504, 2.095, 9.617], [3.417, 4.782, 8.989], [9.661, 6.806, 11.444], [0.763, 7.009, 11.171], [7.331, 5.899, 11.405], [0.981, 7.061, 9.574], [7.012, 6.582, 7.383], [8.769, 5.636, 10.692], [3.934, 6.487, 6.004], [2.995, 8.574, 9.338], [9.583, 1.3, 7.331], [5.411, 6.386, 5.31], [4.66, 1.943, 6.284], [0.157, 7.94, 5.062], [6.974, 6.236, 5.781], [4.578, 1.896, 11.748], [2.981, 1.633, 9.77], [9.808, 2.641, 10.449], [1.915, 0.639, 7.52], [9.534, 1.0, 5.728], [1.792, 3.168, 7.649], [2.84, 7.321, 5.145], [8.152, 7.243, 8.343], [7.395, 0.229, 7.946], [2.162, 9.77, 5.259], [4.149, 7.168, 7.446], [7.429, 4.682, 5.463], [3.195, 5.057, 6.229], [1.643, 8.293, 5.642], [8.116, 10.061, 11.432], [4.997, 6.63, 9.837], [9.048, 9.944, 5.461], [7.467, 2.858, 7.376], [4.032, 0.735, 15.315], [7.036, 2.036, 11.742], [7.187, 6.336, 15.266], [4.41, 3.12, 7.373], [1.981, 0.748, 5.875], [8.329, 0.995, 12.161], [0.585, 2.232, 9.584], [5.441, 9.038, 8.814], [5.652, 3.74, 10.036], [7.337, 3.072, 5.768], [9.196, 7.953, 7.315], [1.437, 8.235, 7.239], [2.99, 1.628, 11.401], [9.82, 3.312, 16.587], [0.532, 3.285, 19.28], [2.198, 0.536, 22.51], [0.445, 6.934, 22.934], [0.948, 0.749, 18.524], [2.201, 9.783, 20.925], [9.799, 9.496, 16.885], [5.698, 9.79, 20.922], [9.197, 0.537, 22.508], [5.698, 7.263, 21.123], [10.246, 1.045, 16.98], [5.698, 0.54, 22.506], [7.369, 3.525, 19.242], [0.176, 7.134, 16.048], [5.698, 2.013, 21.116], [2.653, 4.754, 13.05], [7.449, 8.377, 21.406], [7.448, 4.494, 22.879], [5.697, 5.789, 22.511], [0.449, 3.122, 21.408], [3.949, 4.494, 22.882], [6.558, 1.438, 15.824], [2.25, 2.561, 18.44], [0.934, 8.927, 15.532], [5.811, 9.563, 13.487], [3.95, 8.475, 19.161], [8.113, 0.891, 13.728], [3.62, 6.204, 14.168], [0.448, 4.492, 22.879], [9.198, 7.258, 21.113], [6.456, 7.044, 13.897], [7.451, 6.937, 22.933], [1.158, 4.492, 14.499], [7.449, 3.126, 21.405], [2.198, 7.255, 21.119], [3.666, 3.433, 14.463], [3.947, 8.375, 21.409], [9.23, 3.634, 18.506], [7.448, 9.744, 22.881], [0.446, 9.742, 22.876], [1.666, 2.165, 16.548], [2.198, 2.005, 21.118], [3.449, 0.836, 18.411], [8.79, 1.592, 18.147], [3.946, 6.935, 22.938], [5.719, 8.073, 17.985], [9.199, 2.008, 21.118], [7.787, 8.216, 9.573], [3.872, 3.322, 19.425], [9.338, 7.718, 17.934], [3.947, 3.126, 21.407], [2.237, 9.617, 18.784], [5.009, 3.104, 17.243], [4.982, 1.053, 17.058], [2.197, 5.786, 22.511], [5.697, 4.541, 20.924], [3.947, 1.685, 22.934], [3.949, 9.744, 22.883], [4.589, 8.049, 14.243], [7.447, 1.687, 22.931], [9.195, 9.786, 20.923], [2.485, 4.565, 17.536], [5.563, 4.213, 18.848], [9.199, 4.535, 20.921], [0.448, 1.684, 22.937], [7.468, 7.332, 16.543], [10.234, 5.137, 15.752], [9.501, 5.617, 17.837], [9.198, 5.788, 22.505], [6.101, 5.158, 15.572], [0.449, 8.372, 21.405], [2.2, 4.534, 20.926], [3.981, 8.309, 12.148], [6.897, 8.192, 11.633], [2.215, 9.141, 16.871], [9.235, 9.578, 9.844], [6.04, 5.339, 12.74], [0.488, 8.293, 19.127], [4.023, 5.046, 16.137], [1.222, 8.406, 11.89], [7.647, 8.189, 19.006], [8.581, 5.618, 14.802], [7.726, 0.025, 18.714], [4.755, 7.86, 16.193], [1.527, 5.792, 11.848], [5.962, 1.141, 13.996], [2.162, 5.543, 19.276], [6.026, 10.047, 17.784], [5.202, 5.981, 18.16], [2.164, 1.82, 14.568]]}, "structure_after_r2SCAN": {"cell_angstrom": [10.5, 10.5, 28.0], "elements": "O O O O Si O O Si O Si O Si O O O O O Si Si O O Si Si Si O Si O O O Si O O O Si Si O O O Si O Si O O Si O Si O O Si O O O O O Si O O O O O O Si O Si Si O O O Si O O Si O O Hf O O O O O Hf O Hf Hf O O O Hf Hf O Hf Hf O O Hf Hf O O O O O O O O O Hf O O Hf Hf O O O O O O O Hf O O O Hf Hf Hf O Hf Hf O O O Hf O O O Hf O O O Hf O Hf O Hf O O Ce O Li Li O Ce O O O Li O O Ce Li O O Ce", "tags": "111010101100111010101010011111110101000001110000000000011001110011110001112212122212112122222111111122121221212212112121112111222212211221112122111111111111111111", "positions_angstrom": [[4.28, 4.923, 11.688], [2.198, 2.677, 12.188], [9.492, 4.179, 10.844], [5.884, 2.443, 5.334], [5.828, 2.245, 10.673], [0.564, 1.267, 5.249], [9.752, 1.716, 11.77], [8.22, 1.629, 8.134], [8.78, 5.926, 9.087], [4.606, 5.012, 10.115], [4.979, 0.571, 7.1], [3.121, 4.092, 7.517], [0.618, 0.233, 14.891], [0.481, 9.63, 9.37], [2.696, 0.131, 12.032], [8.508, 2.124, 5.095], [2.612, 8.863, 13.982], [9.2, 8.319, 5.712], [1.394, 8.474, 8.844], [8.0, 7.351, 5.106], [5.738, 1.047, 9.61], [5.835, 0.018, 8.353], [2.692, 8.997, 12.323], [1.862, 1.843, 8.612], [3.276, 1.653, 5.466], [4.341, 7.814, 8.885], [8.512, 2.094, 9.614], [3.435, 4.771, 8.991], [9.71, 6.783, 11.44], [0.805, 6.949, 11.128], [7.338, 5.941, 11.383], [0.993, 7.022, 9.529], [7.012, 6.582, 7.383], [8.779, 5.65, 10.688], [3.934, 6.487, 6.004], [2.994, 8.555, 9.345], [9.583, 1.3, 7.331], [5.411, 6.386, 5.31], [4.66, 1.943, 6.284], [0.157, 7.94, 5.062], [6.974, 6.236, 5.781], [4.61, 1.895, 11.73], [3.011, 1.619, 9.734], [9.815, 2.647, 10.441], [1.915, 0.639, 7.52], [9.534, 1.0, 5.728], [1.792, 3.168, 7.649], [2.84, 7.321, 5.145], [8.152, 7.243, 8.343], [7.395, 0.229, 7.946], [2.162, 9.77, 5.259], [4.149, 7.168, 7.446], [7.429, 4.682, 5.463], [3.195, 5.057, 6.229], [1.643, 8.293, 5.642], [8.132, 10.033, 11.392], [5.016, 6.621, 9.825], [9.048, 9.944, 5.461], [7.467, 2.858, 7.376], [4.189, 0.567, 15.226], [7.065, 2.007, 11.734], [7.213, 6.192, 15.118], [4.41, 3.12, 7.373], [1.981, 0.748, 5.875], [8.365, 0.959, 12.122], [0.6, 2.243, 9.589], [5.429, 9.042, 8.825], [5.698, 3.73, 10.012], [7.337, 3.072, 5.768], [9.196, 7.953, 7.315], [1.437, 8.235, 7.239], [3.038, 1.582, 11.355], [9.84, 3.111, 16.439], [0.573, 3.06, 19.126], [2.25, 0.302, 22.362], [0.497, 6.7, 22.787], [1.013, 0.521, 18.373], [2.253, 9.548, 20.778], [9.855, 9.314, 16.713], [5.751, 9.556, 20.775], [9.249, 0.303, 22.36], [5.75, 7.029, 20.976], [10.3, 0.875, 16.852], [5.75, 0.306, 22.359], [7.404, 3.297, 19.078], [0.2, 6.945, 15.901], [5.75, 1.779, 20.969], [2.661, 4.662, 12.999], [7.501, 8.142, 21.258], [7.501, 4.26, 22.732], [5.75, 5.555, 22.363], [0.501, 2.888, 21.26], [4.001, 4.259, 22.735], [6.664, 1.327, 15.777], [2.305, 2.356, 18.35], [0.943, 8.745, 15.398], [5.925, 9.43, 13.276], [4.008, 8.259, 19.002], [8.169, 0.831, 13.693], [3.618, 6.127, 14.128], [0.5, 4.258, 22.732], [9.251, 7.024, 20.966], [6.474, 6.968, 13.791], [7.503, 6.702, 22.785], [1.198, 4.363, 14.421], [7.501, 2.892, 21.258], [2.25, 7.021, 20.972], [3.698, 3.296, 14.369], [3.999, 8.14, 21.262], [9.271, 3.427, 18.378], [7.5, 9.51, 22.733], [0.499, 9.508, 22.729], [1.718, 2.018, 16.442], [2.25, 1.771, 20.971], [3.498, 0.611, 18.254], [8.867, 1.38, 18.046], [3.998, 6.701, 22.79], [5.799, 7.903, 17.917], [9.251, 1.774, 20.971], [7.754, 8.201, 9.577], [3.961, 3.066, 19.279], [9.406, 7.522, 17.783], [4.0, 2.892, 21.26], [2.287, 9.392, 18.636], [5.043, 2.958, 17.088], [5.074, 0.883, 17.004], [2.25, 5.552, 22.364], [5.75, 4.307, 20.777], [3.999, 1.451, 22.786], [4.001, 9.509, 22.736], [4.589, 7.932, 14.204], [7.499, 1.453, 22.784], [9.248, 9.552, 20.775], [2.547, 4.394, 17.483], [5.62, 4.024, 18.729], [9.251, 4.301, 20.774], [0.5, 1.449, 22.79], [7.525, 7.15, 16.405], [10.212, 4.957, 15.632], [9.55, 5.415, 17.685], [9.25, 5.554, 22.358], [6.104, 5.019, 15.341], [0.501, 8.137, 21.258], [2.252, 4.3, 20.779], [4.08, 8.238, 12.02], [6.783, 8.227, 11.621], [2.25, 8.875, 16.718], [9.249, 9.526, 9.852], [6.046, 5.29, 12.71], [0.54, 8.064, 18.962], [4.057, 4.893, 16.08], [1.301, 8.339, 11.836], [7.719, 7.977, 18.879], [8.59, 5.451, 14.635], [7.845, -0.184, 18.709], [4.854, 7.769, 16.102], [1.569, 5.717, 11.781], [6.046, 1.118, 13.967], [2.129, 5.392, 19.192], [6.122, 9.878, 17.702], [5.3, 5.788, 17.999], [2.245, 1.662, 14.483]]}, "run_times": ["melt and quench of 2 cells with the learned potential PET-MAD, 64 runs (162 atoms): 2,129 to 5,358 s each on 4 vCPUs (AMD EPYC, Intel Xeon).", "r²SCAN relaxation, 128 runs (162 atoms): 332 to 5,263 s each on 16 vCPUs (AMD EPYC, Intel Xeon).", "HSE06 single point, 4 runs (162 atoms): 456 to 1,578 s each on 16 vCPUs (AMD EPYC, Intel Xeon)."]}